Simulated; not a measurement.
{"formula": "Cu3AsS4", "space_group": "P-43m", "property": "dilute substitutional solute", "of": {"solute": "Pt"}, "method": {"name": "r²SCAN supercell, relaxed in a fixed cell and corrected for its strain", "program": "dft", "known_error": "In pure non-magnetic metals, plain r²SCAN missed 22 measured heats of solution by 0.13 eV on average and up to 0.5, 32 changes of volume by 0.6 Å³ and up to 3.8, with transition metals' the worst, and 18 bindings with a vacancy by 0.07 eV and up to 0.2, and all three heats at saturation were 0.3 to 0.7 eV too high; no compound was checked."}, "notes": ["One atom of Pt took the place of one of As or Cu or S in a supercell of 64 atoms that repeats every 10.5 Å, and the atoms were relaxed in the fixed cell. Each of three unlike sites was calculated.", "The remaining notes are on the crystal's structure and ground state.", "A real form can lie above another if it is made at high pressure or temperature. DFT can also misrank two forms, as r²SCAN puts rutile above anatase, and hcp Co above bcc.", "r²SCAN puts Cu's and Ag's filled d levels too high, so such a compound's gap is typically 0.6 to 1.1 eV too narrow, and can close."], "values": {"replaces": "As", "heat_of_solution_from_its_element_eV": -0.72, "chemical_potential_of_the_replaced_atom_for_that_heat_from_its_element_eV": -0.7, "heat_of_solution_at_saturation_eV": 0.63, "change_of_volume_Å3_per_solute_atom": -3.3}, "structure": {"cell": {"a": 5.259}, "sites": [["Cu", "3c", 0, 0.5, 0.5], ["As", "1a", 0, 0, 0], ["S", "4e", 0.2525, 0.2525, 0.2525]], "relaxed_in": "r²SCAN", "starting_structure": "a calculated one from the Materials Project"}, "ground_state": {"method": "r²SCAN", "program": "dft", "energy_above_hull_meV_per_atom": 37, "magnetic_order": "none"}, "notes_on_the_results": {"notes": ["Its heat of solution on As is −0.72 eV, counted from fcc Pt (space group Fm-3m), so dissolving it gives off heat. By these energies the host lies above a mixture of other phases, and so can't grow in equilibrium. The conditions that those would set stand in for its growth, with a chemical potential, counted from the element at 0 K, of −0.70 eV for As. The heat would be 0.55 eV on Cu and 1.78 eV on S. At saturation the heat on As is 0.63 eV, with chemical potentials, counted from the elements at 0 K, of −1.35 eV for Pt and −0.70 eV for As, in equilibrium with elemental S, solid Cu₉As₄S₁₂ (structure by analogy), solid CuS from our own calculations and solid PtS₂ from the Materials Project. That heat depends on how stable solid Cu₉As₄S₁₂ and solid CuS really are, for which only a predicted structure was used. The higher the heat at saturation, the less dissolves. The host lies 37 meV per atom above its competing phases of other formulas, and is taken as level with them for the chemical potentials, which is a convention: setting them by the host and some of those phases could move a heat by many times that much.", "With the Pt on As, relaxing moves the nearest atoms: 4 S by under 0.01 Å. The Pt stays on the site, and as nearest neighbours has 4 S at 2.30 Å. By the cell's stress and the host's bulk modulus, each atom of Pt would shrink the crystal by 3.3 Å³, or 18% of a mean atom's volume. The Pt has next to no moment.", "On Cu the Pt would change the volume by +7.0 Å³, and has 4 S at 2.31 Å. On S it would change the volume by +3.3 Å³, and has 1 As at 2.27 Å and 3 Cu at 2.55 Å.", "No site between the atoms was calculated. Each cell was relaxed again after the Pt had been pushed 0.3 Å off its place, so that no symmetry could hold it. That gained no more than 0.02 eV. A lower form may still have been missed. Zero-point motion and the entropy of vibrations are left out.", "The remaining notes are on the crystal's structure and ground state.", "Another structure of this formula, one built by analogy with a form of Cu₃SbS₄, in space group I-42m, lies 14 meV per atom below the crystal."]}, "run_times": {"this_property": ["Choice of a supercell: 2 s on 16 vCPUs (AMD EPYC).", "r²SCAN single point (8 atoms, 1,024 k-points): 18 s on 4 vCPUs (Intel Xeon 6975P-C).", "r²SCAN single point, 2 runs (8 atoms, 1,024 k-points): 12 to 19 s each on 4 vCPUs (AMD EPYC).", "r²SCAN single point, 6 runs (64 atoms): from 41 s (3×3×3 k-mesh, spin-polarised) to 1.7 min (128 k-points) on 16 vCPUs (AMD EPYC), summing to 7.3 min.", "r²SCAN relaxation in a fixed cell, 9 runs (64 atoms, 3×3×3 k-mesh): from 19 s (4 steps) to 2.2 min (6 steps) on 16 vCPUs (AMD EPYC), summing to 9.9 min.", "Together these used 4.6 vCPU-hours.", "Its runs, timed or not, include those on the perfect crystal, but not any shared ones behind its elements' energies and its competing phases."]}}